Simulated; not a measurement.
{"formula": "PtBi2", "space_group": "Pbca", "property": "electric field gradients and quadrupole couplings", "method": {"name": "r²SCAN+rVV10", "program": "dft", "known_error": "These runs use's own PAW data, which differ from the ground state's."}, "notes": ["Spin–orbit coupling is left out, which can move the gradients at and beside Pt and Bi. In our tests it moved some heavy elements' by next to nothing, and Bi's in Bi₂Se₃ by over half.", "We haven't compared a gradient at Pt with measurement, so the known error doesn't cover it."], "caution": "Some of these results are doubtful; see the notes after them.", "values": {"sites": {"Pt": {"Vzz_1e21_V_per_m2": -2.34, "asymmetry": 0.95}, "Bi1": {"Vzz_1e21_V_per_m2": 16.1, "asymmetry": 0.19, "Vzz_axis": "at 90° to its shortest bond (to Pt)", "isotope": "209Bi", "quadrupole_coupling_size_MHz": 164, "highest_NQR_line_MHz": 27.3}, "Bi2": {"Vzz_1e21_V_per_m2": 15.9, "asymmetry": 0.72, "Vzz_axis": "at 46° to its shortest bond (to Pt)", "isotope": "209Bi", "quadrupole_coupling_size_MHz": 162, "highest_NQR_line_MHz": 25.8}}}, "structure": {"cell": {"a": 6.764, "b": 6.84, "c": 13.428}, "sites": [["Pt", "8c", 0.0028, 0.1651, 0.1295], ["Bi", "8c", 0.1271, 0.5372, 0.1851], ["Bi", "8c", 0.1397, 0.1946, 0.9351]], "relaxed_in": "r²SCAN+rVV10", "starting_structure": "a calculated one from the Materials Project"}, "ground_state": {"method": "r²SCAN+rVV10", "program": "dft", "energy_above_hull_meV_per_atom": 0, "magnetic_order": "none"}, "notes_on_the_results": {"notes": ["The gradients are for atoms at rest. Vzz is the tensor's principal value of largest size. A coupling is the size of eQVzz/h, for the isotope's tabulated quadrupole moment Q (Stone, IAEA, INDC(NDS)-0833, 2021, and for Bi arXiv:2503.19488). A site's number counts its element's sites in the structure's order.", "By Löwdin's projections in the DFT code, Bi1's p orbital along the axis of Vzz holds 0.99 electrons, and the two across it 1.09 each on average; Bi2's p orbital along the axis of Vzz holds 1.00 electrons, and the two across it 1.09 each on average. These counts move charge from anions to cations, so they compare only between sites with like neighbours, and to about 0.03 electron. In our tests an imbalance of under 0.2 electron followed the gradient poorly.", "The gradient at Pt is what is left of large parts that cancel.", "At Pt, a coarser mesh of k-points may change the gradient by up to a quarter, or by 0.04 × 10²¹ V/m² where it is small.", "Where the asymmetry is near 1, Vzz's sign and axis say little."]}, "run_times": {"this_property": ["r²SCAN+rVV10 single point with electric field gradients (24 atoms, 294 k-points): 52 s on 16 vCPUs (Intel Xeon).", "r²SCAN+rVV10 single point with electric field gradients on a coarser k-mesh as a check (24 atoms, 144 k-points): 2.5 min on 4 vCPUs (Intel Xeon).", "r²SCAN+rVV10 single point (24 atoms, 144 k-points): 54 s on 16 vCPUs (AMD EPYC).", "Together these used 38 vCPU-minutes."]}}